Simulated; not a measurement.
{"formula": "Lu3Pt4", "space_group": "R-3", "property": "electric field gradients and quadrupole couplings", "method": {"name": "r²SCAN", "program": "dft", "known_error": "These runs use's own PAW data, which differ from the ground state's."}, "notes": ["The gradients are for atoms at rest. Vzz is the tensor's principal value of largest size. A coupling is the size of eQVzz/h, for the isotope's tabulated quadrupole moment Q (Stone, IAEA, INDC(NDS)-0833, 2021). A site's number counts its element's sites in the structure's order.", "Spin–orbit coupling is left out, which can move the gradients at and beside Lu and Pt. In our tests it moved some heavy elements' by next to nothing, and Bi's in Bi₂Se₃ by over half."], "caution": "Some of these results are doubtful; see the notes after them.", "values": {"sites": {"Lu": {"Vzz_1e21_V_per_m2": -7.5, "asymmetry": 0.75, "isotope": "175Lu", "quadrupole_coupling_size_MHz": 633, "highest_NQR_line_MHz": 127}, "Pt1": {"Vzz_1e21_V_per_m2": -36.6, "asymmetry": 0.0, "Vzz_axis": "along c (towards a neighbouring Pt)"}, "Pt2": {"Vzz_1e21_V_per_m2": -32.3, "asymmetry": 0.0, "Vzz_axis": "along c (towards a neighbouring Pt)"}, "Pt3": {"Vzz_1e21_V_per_m2": 11.6, "asymmetry": 0.7, "Vzz_axis": "towards a neighbouring Lu"}}}, "structure": {"cell": {"a": 12.877, "c": 5.644}, "sites": [["Lu", "18f", 0.0422, 0.2111, 0.2357], ["Pt", "3a", 0, 0, 0], ["Pt", "3b", 0, 0, 0.5], ["Pt", "18f", 0.0518, 0.2696, 0.719]], "relaxed_in": "r²SCAN", "starting_structure": "a calculated one from the Materials Project"}, "ground_state": {"method": "r²SCAN", "program": "dft", "energy_above_hull_meV_per_atom": 0, "magnetic_order": "none"}, "notes_on_the_results": {"notes": ["By Löwdin's projections in the DFT code, Pt1's d orbitals hold 9.01 electrons, and dxy + dx²−y² − (dxz + dyz)/2 − dz² is +0.05, with z along the axis of Vzz; Pt2's d orbitals hold 9.05 electrons, and dxy + dx²−y² − (dxz + dyz)/2 − dz² is +0.08, with z along the axis of Vzz; Pt3's d orbitals hold 9.07 electrons, and dxy + dx²−y² − (dxz + dyz)/2 − dz² is −0.01, with z along the axis of Vzz. These counts move charge from anions to cations, so they compare only between sites with like neighbours, and to about 0.03 electron. A positive imbalance makes Vzz more positive, but uneven p orbitals, which aren't counted, often outweigh it.", "The gradient at Pt1, Pt2 and Pt3 is what is left of large parts that cancel.", "At Lu, a coarser mesh of k-points may change the gradient by up to a quarter, or by 0.04 × 10²¹ V/m² where it is small.", "We haven't compared a gradient at Pt1, Pt2 and Pt3 with measurement, so the known error doesn't cover it."]}, "run_times": {"this_property": ["r²SCAN single point with electric field gradients (14 atoms, 864 k-points): 68 s on 16 vCPUs (Intel Xeon).", "r²SCAN single point with electric field gradients on a coarser k-mesh as a check (14 atoms, 432 k-points): 1.9 min on 4 vCPUs (Intel Xeon).", "r²SCAN single point (14 atoms, 432 k-points): 34 s on 16 vCPUs (AMD EPYC).", "Together these used 35 vCPU-minutes."]}}